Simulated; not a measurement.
{"formula": "BiIn3S4", "space_group": "Cc", "property": "point defect", "of": {"defect": "In on Bi's site"}, "method": {"name": "r²SCAN+rVV10 supercell at one k-point, searched from several starting structures in PBEsol, corrected for its size, and set against HSE06's band edges", "program": "VASP 6.6.1, with our DFT code for the band edges and the permittivity, and pydefect 0.10.1 for the correction", "known_error": "This sort of defect wasn't checked systematically, but donors' levels deeper than 0.1 eV were 0.4 eV from measured ones on average, and anion vacancies' 0.6 eV; formation energies were 0.5 eV off for Schottky and Frenkel pairs, nearly all in halides, and a like calculation of neutral oxygen vacancies was 0.8 eV off."}, "notes": ["Charges from +2 to −2 were calculated, in a supercell of 48 atoms whose images lie 10.4 Å apart. There, at one mean-value k-point, away from Γ, VASP relaxed 16 defect structures with PBEsol, and then, with r²SCAN+rVV10, the best at each charge that the defect held. A relaxation stops, often at its first step in the second functional, once it is predicted to gain under 4 meV more in the first or 8 meV in the second, and that gain is counted. One that runs out of steps may have up to 50 meV left. The size correction (after Kumagai and Oba) uses a static permittivity of 15 to 21 by axis.", "This In has no valence electron left to give once the defect's charge is −2, so at +2 the further holes are on the host's atoms. Only the nearest neighbours are listed, so longer bonds may be left out.", "The remaining notes are on the crystal's structure and ground state.", "With spin–orbit coupling a gap in r²SCAN+rVV10 is usually too narrow, so it needn't be nearer the real one than the gap without."], "caution": "Some of these results are doubtful; see the notes after them.", "structure": {"cell": {"a": 13.401, "b": 7.148, "c": 8.696, "beta": 102.54}, "sites": [["Bi", "4a", 0, 0.0901, 0], ["In", "4a", 0.0297, 0.3911, 0.7802], ["In", "4a", 0.278, 0.0822, 0.6333], ["In", "4a", 0.3022, 0.3843, 0.287], ["S", "4a", 0.1734, 0.3974, 0.6315], ["S", "4a", 0.1995, 0.0974, 0.3321], ["S", "4a", 0.3701, 0.2204, 0.0705], ["S", "4a", 0.453, 0.2276, 0.7365]], "relaxed_in": "r²SCAN+rVV10", "starting_structure": "a calculated one from the Alexandria database"}, "values": {"host_band_gap_eV": 1.2, "stable_charges": [2, 1, 0], "transition_levels": [{"charges": "+2/+1", "above_valence_band_eV": 1.16, "below_conduction_band_eV": 0.04, "kind": "shallow donor"}, {"charges": "+1/0", "above_valence_band_eV": 1.19, "below_conduction_band_eV": 0.01, "kind": "shallow donor"}], "formation_energy_with_fermi_level_at_valence_band_top_eV": {"+2": -1.87, "+1": -0.71, "0": 0.48}, "formation_energy_with_fermi_level_in_mid_gap_eV": -0.67, "growth_for_these_energies": {"favours_the_defect": "most", "chemical_potentials_from_elements_at_0_K_eV": {"In": -0.38, "Bi": -0.02}, "in_equilibrium_with": ["the phases into which the crystal would decompose, in its place", "solid In₂S₃ from the Materials Project", "solid BiInS (structure by analogy)", "solid InS from the Materials Project"]}, "opposite_growth": {"chemical_potentials_from_elements_at_0_K_eV": {"In": -0.43, "Bi": 0.0}, "in_equilibrium_with": ["the phases into which the crystal would decompose, in its place", "elemental Bi", "solid In₂S₃ from the Materials Project", "solid BiInS (structure by analogy)"], "adds_to_formation_energy_eV": 0.08}}, "ground_state": {"method": "r²SCAN+rVV10", "program": "our DFT code", "energy_above_hull_meV_per_atom": 118, "magnetic_order": "none"}, "notes_on_the_results": {"notes": ["Aligned by the mean electrostatic potential, HSE06's valence-band top lies 0.22 eV below r²SCAN+rVV10's, and its conduction-band bottom 0.09 eV above r²SCAN+rVV10's, whose gap is 0.89 eV with the supercell's settings. These values leave out spin–orbit coupling, which narrows the ground state's gap by 0.13 eV. Unless it is said below, a deep level stays put while those edges move, so its depth changes by that edge's shift.", "The level (+2/+1) is shallow: no deeper state of its electron was found by a search that began in PBEsol, and a hydrogen-like model with a calculated band mass of 0.25 free-electron masses binds it by roughly 0.044 eV. The level (+1/0) is shallow: no deeper state of its electron was found by a search that began in PBEsol, and a hydrogen-like model with a calculated band mass of 0.25 free-electron masses binds it by roughly 0.011 eV.", "At a charge of +2, it has 3 S at 2.51 to 2.55 Å and 1 In at 2.77 Å, where Bi had 1 S at 2.62 Å and 2 In at 2.89 to 2.96 Å (of which 1 In is now 3.64 Å away), and lies 0.9 Å off the site, and one S atom has moved 1.6 Å towards the defect's site.", "At a charge of 0 it or the atoms near it can rearrange, but the best such structure that was found misses being stable by 0.20 eV where it comes nearest: it has 2 S at 2.55 to 2.66 Å and 2 In at 2.74 to 2.93 Å, where Bi had 1 S at 2.62 Å and 2 In at 2.89 to 2.96 Å, and lies 0.6 Å off the site.", "These energies put the crystal 118 meV per atom above its competing phases of other formulas, so it is taken as level with them, which narrows the chemical potentials' range or fixes them.", "With the Fermi level at the valence-band top, the formation energy is 2.01 eV at a charge of −1 and 3.41 eV at −2. By these runs those charges are never stable, and in a larger cell the defect may not keep them.", "With the Fermi level less than 0.93 eV above the valence-band top its energy is below zero, so it would form until it had pushed the Fermi level back. No growth is in equilibrium with so unstable a crystal. Its own atoms' chemical potentials are on average 0.12 eV higher than those that are used, and one element's may be many times that, which would shift the formation energies, but not the levels.", "The remaining notes are on the crystal's structure and ground state.", "Spin–orbit coupling narrows the gap in r²SCAN+rVV10 little, if at all. In our tests on such compounds of Pb, Bi or Po, that gap was typically 20 to 30% narrower than HSE06's, which may itself be too wide."]}, "run_times": {"this_property": ["Our DFT code, r²SCAN single point, 2 runs (16 atoms): 21 s (30 k-points) and 37 s (120 k-points) on 4 vCPUs (Intel Xeon).", "Our DFT code, r²SCAN single point with band energies, 3 runs (16 atoms): from 15 s (48 k-points, bands at 4 k-points) to 47 s (72 k-points, bands at 22 k-points) on 4 vCPUs, summing to 1.8 min.", "Our DFT code, HSE06 single point with band energies (16 atoms, 36 k-points, bands at 1 k-point): 1.9 min on 16 vCPUs (AMD EPYC).", "Our DFT code, r²SCAN DFPT Γ-point phonons, permittivity and Born charges with their ground state (16 atoms, 72 k-points, 180-point k-mesh for the density and further k-points of its own for the field's response): 5.4 min on 16 vCPUs (Intel Xeon).", "pydefect, finite-size charge corrections, 16 runs: 2 to 3 s each on 4 vCPUs, summing to 34 s.", "Its runs, timed or not, include those on the perfect crystal, and any on an element, but not those behind its hull of competing phases."]}}